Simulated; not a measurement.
{"material": "amorphous Ti₀.₉Ba₀.₁O₁.₆₃N₀.₁₈ on 4H-SiC", "family": "amorphous insulators on GaN and silicon carbide", "design": {"channel": "4H-SiC", "host": "Ti", "guest": "Ba", "share": 0.1, "nitrogen": 0.1}, "what": "one periodic stack of amorphous Ti₀.₉Ba₀.₁O₁.₆₃N₀.₁₈ and 4H-SiC(0001), with two interfaces", "formula": "Ba4Ti32C120H24N8O68Si120", "method": "Quenched from the melt with the learned potential PET-MAD, and partly relaxed in r²SCAN with the channel's inner planes held. The barriers use this stack's line-up, HSE06 edges for the channel, and dielectric-dependent PBE0 edges for the vibrating glass. The channel is two mirrored halves, whose backs are capped with hydrogen and face each other across a gap.", "check_against_measurements": {"summary": "Barriers for holes were compared with 18 photoemission values from three groups, mostly of simple oxides on GaN. A change of insulator within one group's values was 0.63 eV off, against 1.03 eV for predicting no change, but among the metal oxides alone it was hardly better than predicting no change. Barriers for electrons failed the same check (1.6 eV off, no better than no change), and oxynitrides, the interface's own dipole and the other properties are unchecked.", "properties": {"barrier for holes": {"bar": "missed, with an error in a change of 0.63 eV, where 0.5 was allowed and predicting no change gives 1.03", "least_change_taken_as_resolved": "0.65 eV"}}, "failed": {"barrier for electrons": "an error in a change of 1.63 eV, against a bar of 0.50 and 1.60 for predicting no change"}}, "known_limit": "Against 12 measured cases on GaN and SiC, ten of this method's conduction edges were within about 0.8 eV, as often high as low. MgO's was about 3 eV too low, and that of an oxide of Al and Ti 1.5 eV too high. So a change in the barrier for electrons between insulators was no better than predicting none.", "caveats": ["By our own rule, a cell is partly crystallised if its cations' strongest Bragg peak is over half a perfect crystal's. Glassy ones have 0.15 to 0.4 of it, and some lie between.", "The hybrid's gaps of these glasses can miss those of real films by about 2 eV either way. Silica's is 9.9 eV against a measured 8.9 (Afanas'ev and Stesmans, 2000), and MgO's barriers on GaN are 2.3 eV for holes and 0.1 for electrons, against a measured 1.2 and 2.8 (Supardan and colleagues, 2019)."], "quench_ps": 13.8, "partly_crystallised": false, "strongest_bragg_peak_of_the_cations": 0.265, "barriers_ev": {"electrons": -0.552, "holes": 1.547}, "r2scan_gap_at_one_k_point_ev": 1.359, "largest_force_left_ev_angstrom": 0.112, "structure_from_learned_potential": {"lattice_angstrom": [[9.228, 5.328, 0.0], [-9.228, 5.328, 0.0], [0.0, 0.0, 44.918]], "sites_fractional": [["Si", 0.0017, 0.5013, 0.6096], ["Si", 0.1701, 0.8358, 0.6103], ["Si", 0.0036, 0.0037, 0.611], ["Si", 0.1639, 0.3293, 0.611], ["Si", 0.3393, 0.6698, 0.6096], ["Si", 0.3369, 0.169, 0.6121], ["Si", 0.5033, 0.5007, 0.6024], ["Si", 0.6689, 0.8385, 0.6108], ["Si", 0.5014, 0.0067, 0.6136], ["Si", 0.6753, 0.3393, 0.611], ["Si", 0.8384, 0.6724, 0.6112], ["Si", 0.833, 0.1695, 0.6086], ["C", 0.1703, 0.6678, 0.5962], ["C", 0.3347, 0.0025, 0.5968], ["C", 0.1705, 0.1685, 0.5967], ["C", 0.3338, 0.4986, 0.5969], ["C", 0.5031, 0.8383, 0.5973], ["C", 0.5045, 0.3345, 0.5962], ["C", 0.6693, 0.67, 0.5963], ["C", 0.8354, 0.0024, 0.596], ["C", 0.6676, 0.1697, 0.596], ["C", 0.8379, 0.5061, 0.5963], ["C", 0.0034, 0.8365, 0.5965], ["C", 0.0023, 0.3358, 0.5956], ["Si", 0.1671, 0.6673, 0.5541], ["Si", 0.3334, 0.0003, 0.5548], ["Si", 0.1669, 0.1661, 0.5546], ["Si", 0.3324, 0.4993, 0.5535], ["Si", 0.5007, 0.8355, 0.5548], ["Si", 0.5006, 0.3324, 0.5536], ["Si", 0.6678, 0.6678, 0.5535], ["Si", 0.8335, 0.0005, 0.5542], ["Si", 0.6663, 0.1667, 0.5544], ["Si", 0.8344, 0.5011, 0.5543], ["Si", 0.0011, 0.8341, 0.5544], ["Si", 0.0, 0.3335, 0.5539], ["C", 0.1667, 0.5, 0.5401], ["C", 0.3333, 0.8333, 0.5401], ["C", 0.1667, 1.0, 0.5401], ["C", 0.3333, 0.3333, 0.5401], ["C", 0.5, 0.6667, 0.5401], ["C", 0.5, 0.1667, 0.5401], ["C", 0.6667, 0.5, 0.5401], ["C", 0.8333, 0.8333, 0.5401], ["C", 0.6667, 1.0, 0.5401], ["C", 0.8333, 0.3333, 0.5401], ["C", 0.0, 0.6667, 0.5401], ["C", 0.0, 0.1667, 0.5401], ["Si", 0.1667, 0.5, 0.498], ["Si", 0.3333, 0.8333, 0.498], ["Si", 0.1667, 1.0, 0.498], ["Si", 0.3333, 0.3333, 0.498], ["Si", 0.5, 0.6667, 0.498], ["Si", 0.5, 0.1667, 0.498], ["Si", 0.6667, 0.5, 0.498], ["Si", 0.8333, 0.8333, 0.498], ["Si", 0.6667, 1.0, 0.498], ["Si", 0.8333, 0.3333, 0.498], ["Si", 0.0, 0.6667, 0.498], ["Si", 0.0, 0.1667, 0.498], ["C", 0.1667, 0.6667, 0.4839], ["C", 0.3333, 0.0, 0.4839], ["C", 0.1667, 0.1667, 0.4839], ["C", 0.3333, 0.5, 0.4839], ["C", 0.5, 0.8333, 0.4839], ["C", 0.5, 0.3333, 0.4839], ["C", 0.6667, 0.6667, 0.4839], ["C", 0.8333, 0.0, 0.4839], ["C", 0.6667, 0.1667, 0.4839], ["C", 0.8333, 0.5, 0.4839], ["C", 0.0, 0.8333, 0.4839], ["C", 0.0, 0.3333, 0.4839], ["Si", 0.1667, 0.6667, 0.4419], ["Si", 0.3333, 0.0, 0.4419], ["Si", 0.1667, 0.1667, 0.4419], ["Si", 0.3333, 0.5, 0.4419], ["Si", 0.5, 0.8333, 0.4419], ["Si", 0.5, 0.3333, 0.4419], ["Si", 0.6667, 0.6667, 0.4419], ["Si", 0.8333, 0.0, 0.4419], ["Si", 0.6667, 0.1667, 0.4419], ["Si", 0.8333, 0.5, 0.4419], ["Si", 0.0, 0.8333, 0.4419], ["Si", 0.0, 0.3333, 0.4419], ["C", 1.0, 0.5, 0.428], ["C", 0.1667, 0.8333, 0.428], ["C", 0.0, 0.0, 0.428], ["C", 0.1667, 0.3333, 0.428], ["C", 0.3333, 0.6667, 0.428], ["C", 0.3333, 0.1667, 0.428], ["C", 0.5, 0.5, 0.428], ["C", 0.6667, 0.8333, 0.428], ["C", 0.5, 1.0, 0.428], ["C", 0.6667, 0.3333, 0.428], ["C", 0.8333, 0.6667, 0.428], ["C", 0.8333, 0.1667, 0.428], ["Si", 1.0, 0.5, 0.3859], ["Si", 0.1667, 0.8333, 0.3859], ["Si", 0.0, 0.0, 0.3859], ["Si", 0.1667, 0.3333, 0.3859], ["Si", 0.3333, 0.6667, 0.3859], ["Si", 0.3333, 0.1667, 0.3859], ["Si", 0.5, 0.5, 0.3859], ["Si", 0.6667, 0.8333, 0.3859], ["Si", 0.5, 1.0, 0.3859], ["Si", 0.6667, 0.3333, 0.3859], ["Si", 0.8333, 0.6667, 0.3859], ["Si", 0.8333, 0.1667, 0.3859], ["C", 0.1667, 0.6667, 0.3718], ["C", 0.3333, 0.0, 0.3718], ["C", 0.1667, 0.1667, 0.3718], ["C", 0.3333, 0.5, 0.3718], ["C", 0.5, 0.8333, 0.3718], ["C", 0.5, 0.3333, 0.3718], ["C", 0.6667, 0.6667, 0.3718], ["C", 0.8333, 0.0, 0.3718], ["C", 0.6667, 0.1667, 0.3718], ["C", 0.8333, 0.5, 0.3718], ["C", 0.0, 0.8333, 0.3718], ["C", 0.0, 0.3333, 0.3718], ["H", 0.1667, 0.6667, 0.348], ["H", 0.3333, 0.0, 0.348], ["H", 0.1667, 0.1667, 0.348], ["H", 0.3333, 0.5, 0.348], ["H", 0.5, 0.8333, 0.348], ["H", 0.5, 0.3333, 0.348], ["H", 0.6667, 0.6667, 0.348], ["H", 0.8333, 0.0, 0.348], ["H", 0.6667, 0.1667, 0.348], ["H", 0.8333, 0.5, 0.348], ["H", 0.0, 0.8333, 0.348], ["H", 0.0, 0.3333, 0.348], ["Si", 0.9989, 0.503, 0.0008], ["Si", 0.1665, 0.8386, 0.0006], ["Si", 0.9967, 0.0059, 0.9994], ["Si", 0.1659, 0.3429, 0.998], ["Si", 0.3357, 0.6721, 0.9992], ["Si", 0.3333, 0.169, 0.0001], ["Si", 0.4953, 0.4995, 0.9988], ["Si", 0.6663, 0.8373, 0.9989], ["Si", 0.4994, 0.0039, 0.0003], ["Si", 0.6649, 0.335, 0.0006], ["Si", 0.8311, 0.6664, 0.0005], ["Si", 0.829, 0.1701, 0.0007], ["C", 0.1672, 0.6707, 0.0137], ["C", 0.3327, 0.0019, 0.0144], ["C", 0.1662, 0.1728, 0.0123], ["C", 0.3314, 0.5044, 0.0137], ["C", 0.5004, 0.8374, 0.0137], ["C", 0.499, 0.3347, 0.0141], ["C", 0.6653, 0.6693, 0.0131], ["C", 0.8312, 0.0039, 0.0143], ["C", 0.6639, 0.1686, 0.0147], ["C", 0.832, 0.5009, 0.0146], ["C", 0.9987, 0.8376, 0.0135], ["C", 0.9975, 0.3355, 0.0138], ["Si", 0.1671, 0.6674, 0.0559], ["Si", 0.3334, 0.0001, 0.0562], ["Si", 0.1667, 0.1683, 0.0552], ["Si", 0.3329, 0.5007, 0.0555], ["Si", 0.5002, 0.8338, 0.0558], ["Si", 0.4998, 0.3336, 0.0559], ["Si", 0.6662, 0.6672, 0.0554], ["Si", 0.8328, 0.0004, 0.056], ["Si", 0.6661, 0.1667, 0.0564], ["Si", 0.8329, 0.4999, 0.0563], ["Si", 0.9997, 0.8343, 0.0558], ["Si", 0.9998, 0.3336, 0.0559], ["C", 0.1667, 0.5, 0.0699], ["C", 0.3333, 0.8333, 0.0699], ["C", 0.1667, 1.0, 0.0699], ["C", 0.3333, 0.3333, 0.0699], ["C", 0.5, 0.6667, 0.0699], ["C", 0.5, 0.1667, 0.0699], ["C", 0.6667, 0.5, 0.0699], ["C", 0.8333, 0.8333, 0.0699], ["C", 0.6667, 1.0, 0.0699], ["C", 0.8333, 0.3333, 0.0699], ["C", 0.0, 0.6667, 0.0699], ["C", 0.0, 0.1667, 0.0699], ["Si", 0.1667, 0.5, 0.1121], ["Si", 0.3333, 0.8333, 0.1121], ["Si", 0.1667, 1.0, 0.1121], ["Si", 0.3333, 0.3333, 0.1121], ["Si", 0.5, 0.6667, 0.1121], ["Si", 0.5, 0.1667, 0.1121], ["Si", 0.6667, 0.5, 0.1121], ["Si", 0.8333, 0.8333, 0.1121], ["Si", 0.6667, 1.0, 0.1121], ["Si", 0.8333, 0.3333, 0.1121], ["Si", 0.0, 0.6667, 0.1121], ["Si", 0.0, 0.1667, 0.1121], ["C", 0.1667, 0.6667, 0.1261], ["C", 0.3333, 0.0, 0.1261], ["C", 0.1667, 0.1667, 0.1261], ["C", 0.3333, 0.5, 0.1261], ["C", 0.5, 0.8333, 0.1261], ["C", 0.5, 0.3333, 0.1261], ["C", 0.6667, 0.6667, 0.1261], ["C", 0.8333, 0.0, 0.1261], ["C", 0.6667, 0.1667, 0.1261], ["C", 0.8333, 0.5, 0.1261], ["C", 0.0, 0.8333, 0.1261], ["C", 0.0, 0.3333, 0.1261], ["Si", 0.1667, 0.6667, 0.1682], ["Si", 0.3333, 0.0, 0.1682], ["Si", 0.1667, 0.1667, 0.1682], ["Si", 0.3333, 0.5, 0.1682], ["Si", 0.5, 0.8333, 0.1682], ["Si", 0.5, 0.3333, 0.1682], ["Si", 0.6667, 0.6667, 0.1682], ["Si", 0.8333, 0.0, 0.1682], ["Si", 0.6667, 0.1667, 0.1682], ["Si", 0.8333, 0.5, 0.1682], ["Si", 0.0, 0.8333, 0.1682], ["Si", 0.0, 0.3333, 0.1682], ["C", 1.0, 0.5, 0.1821], ["C", 0.1667, 0.8333, 0.1821], ["C", 0.0, 0.0, 0.1821], ["C", 0.1667, 0.3333, 0.1821], ["C", 0.3333, 0.6667, 0.1821], ["C", 0.3333, 0.1667, 0.1821], ["C", 0.5, 0.5, 0.1821], ["C", 0.6667, 0.8333, 0.1821], ["C", 0.5, 1.0, 0.1821], ["C", 0.6667, 0.3333, 0.1821], ["C", 0.8333, 0.6667, 0.1821], ["C", 0.8333, 0.1667, 0.1821], ["Si", 1.0, 0.5, 0.2242], ["Si", 0.1667, 0.8333, 0.2242], ["Si", 0.0, 0.0, 0.2242], ["Si", 0.1667, 0.3333, 0.2242], ["Si", 0.3333, 0.6667, 0.2242], ["Si", 0.3333, 0.1667, 0.2242], ["Si", 0.5, 0.5, 0.2242], ["Si", 0.6667, 0.8333, 0.2242], ["Si", 0.5, 1.0, 0.2242], ["Si", 0.6667, 0.3333, 0.2242], ["Si", 0.8333, 0.6667, 0.2242], ["Si", 0.8333, 0.1667, 0.2242], ["C", 0.1667, 0.6667, 0.2383], ["C", 0.3333, 0.0, 0.2383], ["C", 0.1667, 0.1667, 0.2383], ["C", 0.3333, 0.5, 0.2383], ["C", 0.5, 0.8333, 0.2383], ["C", 0.5, 0.3333, 0.2383], ["C", 0.6667, 0.6667, 0.2383], ["C", 0.8333, 0.0, 0.2383], ["C", 0.6667, 0.1667, 0.2383], ["C", 0.8333, 0.5, 0.2383], ["C", 0.0, 0.8333, 0.2383], ["C", 0.0, 0.3333, 0.2383], ["H", 0.1667, 0.6667, 0.2621], ["H", 0.3333, 0.0, 0.2621], ["H", 0.1667, 0.1667, 0.2621], ["H", 0.3333, 0.5, 0.2621], ["H", 0.5, 0.8333, 0.2621], ["H", 0.5, 0.3333, 0.2621], ["H", 0.6667, 0.6667, 0.2621], ["H", 0.8333, 0.0, 0.2621], ["H", 0.6667, 0.1667, 0.2621], ["H", 0.8333, 0.5, 0.2621], ["H", 0.0, 0.8333, 0.2621], ["H", 0.0, 0.3333, 0.2621], ["O", 0.3477, 0.6923, 0.9625], ["O", 0.7143, 0.308, 0.8484], ["Ti", 0.2143, 0.7231, 0.8883], ["Ba", 0.8326, 0.2426, 0.7457], ["O", 0.8913, 0.1723, 0.8589], ["N", 0.382, 0.1522, 0.8553], ["Ti", 0.6249, 0.6084, 0.8404], ["O", 0.8558, 0.0158, 0.696], ["Ti", 0.0252, 0.165, 0.8345], ["Ti", 0.9791, 0.1873, 0.6695], ["Ti", 0.3181, 0.0248, 0.9343], ["O", 0.2519, 0.5383, 0.8993], ["Ti", 0.8349, 0.3759, 0.6779], ["O", 0.0664, 0.751, 0.746], ["O", 0.2152, 0.2991, 0.8651], ["N", 0.6679, 0.8545, 0.9604], ["O", 0.84, 0.6516, 0.9644], ["O", 0.1747, 0.03, 0.9132], ["O", 0.9319, 0.7518, 0.9113], ["O", 0.3052, 0.6963, 0.8517], ["O", 0.067, 0.8555, 0.8045], ["Ti", 0.1094, 0.4599, 0.9317], ["O", 0.6899, 0.2346, 0.6979], ["O", 0.7121, 0.7547, 0.8097], ["Ba", 0.2078, 0.9559, 0.6997], ["Ti", 0.6714, 0.9023, 0.8823], ["Ti", 0.7312, 0.4199, 0.8116], ["O", 0.9748, 0.3108, 0.9111], ["O", 0.6696, 0.0325, 0.9154], ["O", 0.1553, 0.3679, 0.9623], ["O", 0.0979, 0.4279, 0.7623], ["N", 0.4991, 0.0282, 0.6506], ["O", 0.3817, 0.903, 0.7545], ["Ti", 0.6994, 0.9302, 0.7932], ["Ti", 0.2359, 0.4807, 0.8599], ["Ti", 0.8406, 0.8533, 0.6672], ["O", 0.8376, 0.6953, 0.6469], ["O", 0.8124, 0.167, 0.9636], ["O", 0.3484, 0.9577, 0.8124], ["Ti", 0.5287, 0.1916, 0.6688], ["O", 0.8149, 0.5599, 0.7762], ["Ba", 0.6373, 0.5942, 0.9227], ["O", 0.0435, 0.4781, 0.8583], ["O", 0.1443, 0.3151, 0.6469], ["O", 0.6237, 0.0544, 0.7933], ["O", 0.8545, 0.7987, 0.7597], ["O", 0.6795, 0.8325, 0.6468], ["N", 0.3369, 0.8645, 0.9147], ["Ti", 0.4206, 0.8297, 0.8246], ["O", 0.3303, 0.1459, 0.9643], ["O", 0.0422, 0.0068, 0.853], ["O", 0.0474, 0.096, 0.7435], ["Ti", 0.8896, 0.3299, 0.8751], ["O", 0.5805, 0.254, 0.7641], ["O", 0.2257, 0.6997, 0.6998], ["O", 0.8936, 0.0587, 0.8055], ["O", 0.8903, 0.8005, 0.706], ["O", 0.7266, 0.9465, 0.7534], ["Ti", 0.8691, 0.7329, 0.7961], ["O", 0.9756, 0.0124, 0.9633], ["Ti", 0.0139, 0.9224, 0.8925], ["O", 0.6689, 0.3219, 0.9641], ["N", 0.3504, 0.3493, 0.7535], ["N", 0.9956, 0.007, 0.6492], ["Ti", 0.2116, 0.185, 0.7691], ["Ti", 0.8418, 0.6314, 0.7317], ["Ti", 0.8229, 0.0106, 0.9427], ["O", 0.5458, 0.3989, 0.8149], ["O", 0.0056, 0.5051, 0.6467], ["O", 0.8621, 0.9617, 0.9033], ["Ti", 0.6686, 0.2022, 0.9351], ["Ti", 0.5024, 0.3369, 0.7366], ["O", 0.6982, 0.745, 0.868], ["O", 0.8034, 0.5948, 0.8316], ["O", 0.7439, 0.3286, 0.9036], ["O", 0.1519, 0.8481, 0.8666], ["Ti", 0.1881, 0.8294, 0.7747], ["O", 0.553, 0.4272, 0.8727], ["O", 0.4922, 0.7714, 0.7959], ["O", 0.3347, 0.6576, 0.6459], ["O", 0.4991, 0.0101, 0.9628], ["O", 0.1945, 0.6778, 0.7945], ["O", 0.2767, 0.0558, 0.7651], ["O", 0.2187, 0.1771, 0.8129], ["O", 0.0051, 0.5163, 0.9641], ["Ti", 0.007, 0.6868, 0.9421], ["O", 0.1292, 0.3653, 0.8203], ["O", 0.359, 0.1869, 0.6476], ["O", 0.4217, 0.5291, 0.8414], ["O", 0.4325, 0.2114, 0.7059], ["Ti", 0.0707, 0.4733, 0.7976], ["O", 0.8415, 0.1837, 0.6452], ["Ti", 0.2053, 0.9873, 0.8383], ["Ti", 0.4684, 0.0636, 0.777], ["Ti", 0.5639, 0.2662, 0.8762], ["O", 0.5902, 0.9231, 0.848], ["O", 0.4915, 0.1638, 0.915], ["Ti", 0.4778, 0.8413, 0.9369], ["O", 0.1694, 0.8185, 0.6471], ["O", 0.1637, 0.8426, 0.9632], ["O", 0.6451, 0.5273, 0.7277], ["O", 0.4839, 0.4867, 0.964], ["O", 0.8813, 0.5232, 0.7067], ["O", 0.8729, 0.375, 0.7993], ["O", 0.529, 0.7651, 0.9045], ["Ba", 0.3476, 0.6245, 0.7429], ["Ti", 0.8785, 0.9446, 0.7322], ["N", 0.0636, 0.6047, 0.9131], ["Ti", 0.3695, 0.3101, 0.84], ["Ti", 0.1837, 0.6634, 0.6634], ["N", 0.6888, 0.353, 0.6485], ["O", 0.976, 0.3191, 0.694]]}, "structure_after_r2scan": {"lattice_angstrom": [[9.228, 5.328, 0.0], [-9.228, 5.328, 0.0], [0.0, 0.0, 44.918]], "sites_fractional": [["Si", 0.0, 0.4982, 0.6093], ["Si", 0.1685, 0.8325, 0.6104], ["Si", 0.0022, 0.0003, 0.6108], ["Si", 0.1623, 0.3263, 0.6109], ["Si", 0.3378, 0.6669, 0.6094], ["Si", 0.3355, 0.1663, 0.6119], ["Si", 0.5018, 0.4987, 0.6027], ["Si", 0.6672, 0.8352, 0.6105], ["Si", 0.4999, 0.0032, 0.6132], ["Si", 0.6732, 0.3358, 0.6108], ["Si", 0.8365, 0.6691, 0.6107], ["Si", 0.832, 0.167, 0.6086], ["C", 0.1688, 0.6653, 0.5961], ["C", 0.3331, 0.9997, 0.5968], ["C", 0.1694, 0.1659, 0.5966], ["C", 0.3322, 0.4962, 0.5968], ["C", 0.5017, 0.8353, 0.5971], ["C", 0.5029, 0.3325, 0.5963], ["C", 0.6679, 0.6675, 0.596], ["C", 0.8343, 0.0001, 0.5961], ["C", 0.6664, 0.1667, 0.5959], ["C", 0.8362, 0.5032, 0.5962], ["C", 0.0024, 0.8338, 0.5964], ["C", 0.0009, 0.3331, 0.5955], ["Si", 0.1669, 0.6669, 0.5541], ["Si", 0.3328, 0.9997, 0.5549], ["Si", 0.1667, 0.1656, 0.5546], ["Si", 0.3322, 0.4988, 0.5535], ["Si", 0.5005, 0.835, 0.5547], ["Si", 0.5004, 0.3323, 0.5536], ["Si", 0.6674, 0.6672, 0.5534], ["Si", 0.8333, 0.0002, 0.5543], ["Si", 0.6664, 0.1663, 0.5544], ["Si", 0.8341, 0.5005, 0.5542], ["Si", 0.0011, 0.8337, 0.5544], ["Si", 0.9998, 0.3329, 0.5539], ["C", 0.1667, 0.5, 0.5401], ["C", 0.3333, 0.8333, 0.5401], ["C", 0.1667, 1.0, 0.5401], ["C", 0.3333, 0.3333, 0.5401], ["C", 0.5, 0.6667, 0.5401], ["C", 0.5, 0.1667, 0.5401], ["C", 0.6667, 0.5, 0.5401], ["C", 0.8333, 0.8333, 0.5401], ["C", 0.6667, 1.0, 0.5401], ["C", 0.8333, 0.3333, 0.5401], ["C", 0.0, 0.6667, 0.5401], ["C", 0.0, 0.1667, 0.5401], ["Si", 0.1667, 0.5, 0.498], ["Si", 0.3333, 0.8333, 0.498], ["Si", 0.1667, 1.0, 0.498], ["Si", 0.3333, 0.3333, 0.498], ["Si", 0.5, 0.6667, 0.498], ["Si", 0.5, 0.1667, 0.498], ["Si", 0.6667, 0.5, 0.498], ["Si", 0.8333, 0.8333, 0.498], ["Si", 0.6667, 1.0, 0.498], ["Si", 0.8333, 0.3333, 0.498], ["Si", 0.0, 0.6667, 0.498], ["Si", 0.0, 0.1667, 0.498], ["C", 0.1667, 0.6667, 0.4839], ["C", 0.3333, 0.0, 0.4839], ["C", 0.1667, 0.1667, 0.4839], ["C", 0.3333, 0.5, 0.4839], ["C", 0.5, 0.8333, 0.4839], ["C", 0.5, 0.3333, 0.4839], ["C", 0.6667, 0.6667, 0.4839], ["C", 0.8333, 0.0, 0.4839], ["C", 0.6667, 0.1667, 0.4839], ["C", 0.8333, 0.5, 0.4839], ["C", 0.0, 0.8333, 0.4839], ["C", 0.0, 0.3333, 0.4839], ["Si", 0.1667, 0.6667, 0.4419], ["Si", 0.3333, 0.0, 0.4419], ["Si", 0.1667, 0.1667, 0.4419], ["Si", 0.3333, 0.5, 0.4419], ["Si", 0.5, 0.8333, 0.4419], ["Si", 0.5, 0.3333, 0.4419], ["Si", 0.6667, 0.6667, 0.4419], ["Si", 0.8333, 0.0, 0.4419], ["Si", 0.6667, 0.1667, 0.4419], ["Si", 0.8333, 0.5, 0.4419], ["Si", 0.0, 0.8333, 0.4419], ["Si", 0.0, 0.3333, 0.4419], ["C", 1.0, 0.5, 0.428], ["C", 0.1667, 0.8333, 0.428], ["C", 0.0, 0.0, 0.428], ["C", 0.1667, 0.3333, 0.428], ["C", 0.3333, 0.6667, 0.428], ["C", 0.3333, 0.1667, 0.428], ["C", 0.5, 0.5, 0.428], ["C", 0.6667, 0.8333, 0.428], ["C", 0.5, 1.0, 0.428], ["C", 0.6667, 0.3333, 0.428], ["C", 0.8333, 0.6667, 0.428], ["C", 0.8333, 0.1667, 0.428], ["Si", 1.0, 0.5, 0.3859], ["Si", 0.1667, 0.8333, 0.3859], ["Si", 0.0, 0.0, 0.3859], ["Si", 0.1667, 0.3333, 0.3859], ["Si", 0.3333, 0.6667, 0.3859], ["Si", 0.3333, 0.1667, 0.3859], ["Si", 0.5, 0.5, 0.3859], ["Si", 0.6667, 0.8333, 0.3859], ["Si", 0.5, 1.0, 0.3859], ["Si", 0.6667, 0.3333, 0.3859], ["Si", 0.8333, 0.6667, 0.3859], ["Si", 0.8333, 0.1667, 0.3859], ["C", 0.1667, 0.6667, 0.3718], ["C", 0.3333, 0.0, 0.3718], ["C", 0.1667, 0.1667, 0.3718], ["C", 0.3333, 0.5, 0.3718], ["C", 0.5, 0.8333, 0.3718], ["C", 0.5, 0.3333, 0.3718], ["C", 0.6667, 0.6667, 0.3718], ["C", 0.8333, 0.0, 0.3718], ["C", 0.6667, 0.1667, 0.3718], ["C", 0.8333, 0.5, 0.3718], ["C", 0.0, 0.8333, 0.3718], ["C", 0.0, 0.3333, 0.3718], ["H", 0.1667, 0.6667, 0.348], ["H", 0.3333, 0.0, 0.348], ["H", 0.1667, 0.1667, 0.348], ["H", 0.3333, 0.5, 0.348], ["H", 0.5, 0.8333, 0.348], ["H", 0.5, 0.3333, 0.348], ["H", 0.6667, 0.6667, 0.348], ["H", 0.8333, 0.0, 0.348], ["H", 0.6667, 0.1667, 0.348], ["H", 0.8333, 0.5, 0.348], ["H", 0.0, 0.8333, 0.348], ["H", 0.0, 0.3333, 0.348], ["Si", 0.9984, 0.4993, 0.001], ["Si", 0.1657, 0.8345, 0.0009], ["Si", 0.9967, 0.0027, 0.9997], ["Si", 0.1659, 0.339, 0.9984], ["Si", 0.3346, 0.6681, 0.9998], ["Si", 0.3324, 0.1651, 0.9998], ["Si", 0.4951, 0.4971, 0.999], ["Si", 0.6658, 0.8335, 0.9995], ["Si", 0.4986, 0.0002, 0.0006], ["Si", 0.6645, 0.3317, 0.0004], ["Si", 0.8318, 0.6638, 0.0005], ["Si", 0.8287, 0.1668, 0.0008], ["C", 0.1662, 0.6672, 0.0138], ["C", 0.3322, 0.9989, 0.0143], ["C", 0.1662, 0.1697, 0.0123], ["C", 0.3312, 0.5013, 0.0139], ["C", 0.4997, 0.8344, 0.014], ["C", 0.4984, 0.3317, 0.0137], ["C", 0.6656, 0.666, 0.0132], ["C", 0.8313, 0.0013, 0.0144], ["C", 0.6636, 0.1658, 0.0145], ["C", 0.8315, 0.4979, 0.0144], ["C", 0.9986, 0.835, 0.0135], ["C", 0.9972, 0.3324, 0.0137], ["Si", 0.1668, 0.6666, 0.056], ["Si", 0.3332, 0.9996, 0.0562], ["Si", 0.1668, 0.1678, 0.0553], ["Si", 0.3328, 0.5001, 0.0557], ["Si", 0.5001, 0.8334, 0.056], ["Si", 0.4997, 0.3329, 0.0557], ["Si", 0.6664, 0.6666, 0.0555], ["Si", 0.8328, 0.0001, 0.0561], ["Si", 0.6659, 0.1663, 0.0563], ["Si", 0.8326, 0.4992, 0.0562], ["Si", 0.9996, 0.8339, 0.0558], ["Si", 0.9996, 0.333, 0.0559], ["C", 0.1667, 0.5, 0.0699], ["C", 0.3333, 0.8333, 0.0699], ["C", 0.1667, 1.0, 0.0699], ["C", 0.3333, 0.3333, 0.0699], ["C", 0.5, 0.6667, 0.0699], ["C", 0.5, 0.1667, 0.0699], ["C", 0.6667, 0.5, 0.0699], ["C", 0.8333, 0.8333, 0.0699], ["C", 0.6667, 1.0, 0.0699], ["C", 0.8333, 0.3333, 0.0699], ["C", 0.0, 0.6667, 0.0699], ["C", 0.0, 0.1667, 0.0699], ["Si", 0.1667, 0.5, 0.1121], ["Si", 0.3333, 0.8333, 0.1121], ["Si", 0.1667, 1.0, 0.1121], ["Si", 0.3333, 0.3333, 0.1121], ["Si", 0.5, 0.6667, 0.1121], ["Si", 0.5, 0.1667, 0.1121], ["Si", 0.6667, 0.5, 0.1121], ["Si", 0.8333, 0.8333, 0.1121], ["Si", 0.6667, 1.0, 0.1121], ["Si", 0.8333, 0.3333, 0.1121], ["Si", 0.0, 0.6667, 0.1121], ["Si", 0.0, 0.1667, 0.1121], ["C", 0.1667, 0.6667, 0.1261], ["C", 0.3333, 0.0, 0.1261], ["C", 0.1667, 0.1667, 0.1261], ["C", 0.3333, 0.5, 0.1261], ["C", 0.5, 0.8333, 0.1261], ["C", 0.5, 0.3333, 0.1261], ["C", 0.6667, 0.6667, 0.1261], ["C", 0.8333, 0.0, 0.1261], ["C", 0.6667, 0.1667, 0.1261], ["C", 0.8333, 0.5, 0.1261], ["C", 0.0, 0.8333, 0.1261], ["C", 0.0, 0.3333, 0.1261], ["Si", 0.1667, 0.6667, 0.1682], ["Si", 0.3333, 0.0, 0.1682], ["Si", 0.1667, 0.1667, 0.1682], ["Si", 0.3333, 0.5, 0.1682], ["Si", 0.5, 0.8333, 0.1682], ["Si", 0.5, 0.3333, 0.1682], ["Si", 0.6667, 0.6667, 0.1682], ["Si", 0.8333, 0.0, 0.1682], ["Si", 0.6667, 0.1667, 0.1682], ["Si", 0.8333, 0.5, 0.1682], ["Si", 0.0, 0.8333, 0.1682], ["Si", 0.0, 0.3333, 0.1682], ["C", 1.0, 0.5, 0.1821], ["C", 0.1667, 0.8333, 0.1821], ["C", 0.0, 0.0, 0.1821], ["C", 0.1667, 0.3333, 0.1821], ["C", 0.3333, 0.6667, 0.1821], ["C", 0.3333, 0.1667, 0.1821], ["C", 0.5, 0.5, 0.1821], ["C", 0.6667, 0.8333, 0.1821], ["C", 0.5, 1.0, 0.1821], ["C", 0.6667, 0.3333, 0.1821], ["C", 0.8333, 0.6667, 0.1821], ["C", 0.8333, 0.1667, 0.1821], ["Si", 1.0, 0.5, 0.2242], ["Si", 0.1667, 0.8333, 0.2242], ["Si", 0.0, 0.0, 0.2242], ["Si", 0.1667, 0.3333, 0.2242], ["Si", 0.3333, 0.6667, 0.2242], ["Si", 0.3333, 0.1667, 0.2242], ["Si", 0.5, 0.5, 0.2242], ["Si", 0.6667, 0.8333, 0.2242], ["Si", 0.5, 1.0, 0.2242], ["Si", 0.6667, 0.3333, 0.2242], ["Si", 0.8333, 0.6667, 0.2242], ["Si", 0.8333, 0.1667, 0.2242], ["C", 0.1667, 0.6667, 0.2383], ["C", 0.3333, 0.0, 0.2383], ["C", 0.1667, 0.1667, 0.2383], ["C", 0.3333, 0.5, 0.2383], ["C", 0.5, 0.8333, 0.2383], ["C", 0.5, 0.3333, 0.2383], ["C", 0.6667, 0.6667, 0.2383], ["C", 0.8333, 0.0, 0.2383], ["C", 0.6667, 0.1667, 0.2383], ["C", 0.8333, 0.5, 0.2383], ["C", 0.0, 0.8333, 0.2383], ["C", 0.0, 0.3333, 0.2383], ["H", 0.1667, 0.6667, 0.2621], ["H", 0.3333, 0.0, 0.2621], ["H", 0.1667, 0.1667, 0.2621], ["H", 0.3333, 0.5, 0.2621], ["H", 0.5, 0.8333, 0.2621], ["H", 0.5, 0.3333, 0.2621], ["H", 0.6667, 0.6667, 0.2621], ["H", 0.8333, 0.0, 0.2621], ["H", 0.6667, 0.1667, 0.2621], ["H", 0.8333, 0.5, 0.2621], ["H", 0.0, 0.8333, 0.2621], ["H", 0.0, 0.3333, 0.2621], ["O", 0.3465, 0.685, 0.9631], ["O", 0.7104, 0.2836, 0.8477], ["Ti", 0.2213, 0.71, 0.8885], ["Ba", 0.8234, 0.2173, 0.7441], ["O", 0.8911, 0.15, 0.8592], ["N", 0.3792, 0.1282, 0.855], ["Ti", 0.6244, 0.5873, 0.841], ["O", 0.8556, 0.005, 0.6965], ["Ti", 0.0229, 0.1415, 0.8346], ["Ti", 0.9782, 0.1779, 0.6692], ["Ti", 0.3181, 0.012, 0.935], ["O", 0.2499, 0.5206, 0.8989], ["Ti", 0.8302, 0.3597, 0.6767], ["O", 0.0563, 0.7341, 0.7456], ["O", 0.2147, 0.2792, 0.8648], ["N", 0.6676, 0.8497, 0.9611], ["O", 0.8446, 0.6511, 0.9643], ["O", 0.1718, 0.0096, 0.9134], ["O", 0.9297, 0.7311, 0.9103], ["O", 0.303, 0.6762, 0.8507], ["O", 0.0611, 0.8276, 0.8043], ["Ti", 0.1073, 0.446, 0.9315], ["O", 0.6854, 0.2214, 0.6971], ["O", 0.7129, 0.7342, 0.8105], ["Ba", 0.1977, 0.9403, 0.7], ["Ti", 0.6715, 0.8815, 0.8843], ["Ti", 0.7223, 0.3915, 0.8099], ["O", 0.9728, 0.2942, 0.9114], ["O", 0.6695, 0.0187, 0.9155], ["O", 0.1551, 0.3595, 0.9624], ["O", 0.09, 0.3863, 0.7618], ["N", 0.4963, 0.0203, 0.6504], ["O", 0.3764, 0.8763, 0.7546], ["Ti", 0.6994, 0.9048, 0.7929], ["Ti", 0.2333, 0.4603, 0.8599], ["Ti", 0.8354, 0.8445, 0.6669], ["O", 0.8341, 0.6894, 0.6465], ["O", 0.8108, 0.1605, 0.9635], ["O", 0.3409, 0.927, 0.8122], ["Ti", 0.5226, 0.1801, 0.6687], ["O", 0.8083, 0.5338, 0.7752], ["Ba", 0.6366, 0.5665, 0.9229], ["O", 0.0395, 0.4525, 0.8583], ["O", 0.1415, 0.3087, 0.6468], ["O", 0.6138, 0.0213, 0.795], ["O", 0.8406, 0.7734, 0.7598], ["O", 0.6768, 0.8279, 0.6467], ["N", 0.3413, 0.8537, 0.9147], ["Ti", 0.4305, 0.8149, 0.8255], ["O", 0.329, 0.1386, 0.9639], ["O", 0.0395, 0.9838, 0.8532], ["O", 0.0486, 0.0667, 0.7428], ["Ti", 0.8855, 0.3065, 0.8749], ["O", 0.5794, 0.2287, 0.7653], ["O", 0.2173, 0.6871, 0.6998], ["O", 0.8931, 0.0364, 0.8052], ["O", 0.8784, 0.7806, 0.7054], ["O", 0.7236, 0.9296, 0.7531], ["Ti", 0.8643, 0.7061, 0.7956], ["O", 0.9765, 0.0078, 0.9635], ["Ti", 0.0105, 0.9031, 0.8929], ["O", 0.6689, 0.3171, 0.9636], ["N", 0.3466, 0.3233, 0.7546], ["N", 0.9916, 0.9997, 0.6492], ["Ti", 0.2071, 0.1585, 0.7699], ["Ti", 0.8345, 0.6099, 0.7311], ["Ti", 0.8232, 0.002, 0.9432], ["O", 0.5379, 0.3712, 0.8139], ["O", 0.0023, 0.4984, 0.6464], ["O", 0.8597, 0.9429, 0.9045], ["Ti", 0.6665, 0.1895, 0.936], ["Ti", 0.4997, 0.3118, 0.7379], ["O", 0.6959, 0.7215, 0.869], ["O", 0.7956, 0.5666, 0.8304], ["O", 0.742, 0.31, 0.9033], ["O", 0.1537, 0.8285, 0.8669], ["Ti", 0.1808, 0.8017, 0.7745], ["O", 0.5506, 0.4034, 0.8719], ["O", 0.4912, 0.7457, 0.7967], ["O", 0.3321, 0.6529, 0.6457], ["O", 0.4984, 0.0037, 0.9628], ["O", 0.1803, 0.6414, 0.7907], ["O", 0.2754, 0.0326, 0.766], ["O", 0.2148, 0.152, 0.8135], ["O", 0.0039, 0.5083, 0.9641], ["Ti", 0.0102, 0.6758, 0.9424], ["O", 0.1259, 0.341, 0.8202], ["O", 0.3583, 0.1822, 0.6476], ["O", 0.4212, 0.5077, 0.8416], ["O", 0.4268, 0.1881, 0.7071], ["Ti", 0.0618, 0.44, 0.7962], ["O", 0.8399, 0.1796, 0.6455], ["Ti", 0.2034, 0.9641, 0.8383], ["Ti", 0.4622, 0.0351, 0.7775], ["Ti", 0.5617, 0.2428, 0.8759], ["O", 0.5915, 0.9043, 0.8498], ["O", 0.4901, 0.1512, 0.9153], ["Ti", 0.48, 0.8296, 0.938], ["O", 0.1662, 0.8121, 0.6472], ["O", 0.165, 0.834, 0.9633], ["O", 0.6373, 0.5001, 0.7277], ["O", 0.4832, 0.4862, 0.9642], ["O", 0.8789, 0.5083, 0.7057], ["O", 0.8648, 0.3459, 0.7979], ["O", 0.5279, 0.7461, 0.9061], ["Ba", 0.337, 0.5984, 0.743], ["Ti", 0.8744, 0.9231, 0.732], ["N", 0.0688, 0.5945, 0.9132], ["Ti", 0.3688, 0.2895, 0.8401], ["Ti", 0.1794, 0.6554, 0.6631], ["N", 0.6836, 0.3425, 0.6485], ["O", 0.9745, 0.3071, 0.6942]]}, "definitions": "The barrier for holes is the channel's valence edge less the insulator's, and that for electrons is the insulator's conduction edge less the channel's. By our own rule, the glass's valence edge passes over one filled level for every 20 anions, which in oxides usually puts it 0.2 to 0.7 eV under the highest, and with nitrogen can put it further. Its conduction edge passes over up to as many empty levels that are spread over fewer than ten atoms.", "run_times": ["r²SCAN and HSE06 on the channel's crystal (8 atoms): 8 s on 16 vCPUs (Intel Xeon).", "melt, quench and vibrations of the glass with PET-MAD, 6 runs (104 atoms): 1,143 to 1,700 s each on 4 vCPUs (Intel Xeon).", "r²SCAN relaxation of the glass in the DFT code, 6 runs (104 atoms): 230 to 716 s each on 16 vCPUs (AMD EPYC, Intel Xeon).", "levels of the glass in the DFT code, once with HSE06 and twice with dielectric-dependent PBE0, 6 runs (104 atoms): 308 to 1,973 s each on 16 vCPUs (AMD EPYC, Intel Xeon).", "melt and quench of the insulator on the channel with PET-MAD, 10 runs (280 atoms): 973 to 1,430 s each on 16 vCPUs (AMD EPYC, Intel Xeon).", "r²SCAN relaxation of the stack in the DFT code, 10 runs (376 atoms): 237 to 542 s each on 16 vCPUs (AMD EPYC, Intel Xeon)."]}